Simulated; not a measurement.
{"formula": "Pt2InBi2", "space_group": "P2_1/m", "property": "orbital make-up of the electronic states", "method": {"name": "r²SCAN, with Löwdin's projections of the states", "program": "our DFT code", "known_error": "In our tests on 61 crystals, our DFT code and VASP agreed within 0.05 eV on a centre and 1 point on a share nine times in ten, but another choice of orbitals often changes a share by 10 to 60% of itself, and typically moves a centre by 0.1 eV, or by 0.3 for an early metal's d and 0.7 for a metal's p."}, "notes": ["Our DFT code projects the states on free atoms' orbitals, made orthogonal by Löwdin's method, and our own script averages over energy, so counts and shares are approximate.", "A shell's centre is the mean energy of the middle 80% of its filled states, over all its element's atoms, and its marks are the means around their 10% and 90% points. Its count includes its share of the bonds, so a formally empty shell has one too.", "Energies are from the Fermi level, and states are counted down to −12 eV, or −17 for In 5s, In 5p, Bi 6s and Bi 6p. A shell may have gaps between its marks, so its centre is a mean and needn't be a level. Weight in a distant band can pull a mark far out, and the centre too.", "Densities of states are of both spins, and are converged to about 5%, except beside narrow peaks and in dips. Those at the Fermi level are averaged over about 0.1 eV, so beside a steep edge they take in its tail.", "The rest of the states lies in shells that aren't named, such as most elements' outer s, or in no orbital, as between the atoms. Most metals' empty p shells aren't projected on, so their neighbours' counts and shares take in part of that weight.", "These states are calculated without spin–orbit coupling, which would split Bi 6p, In 5p and Pt 5d."], "caution": "The crystal's structure or ground state is in some doubt; see the notes after the results.", "structure": {"cell": {"a": 6.931, "b": 4.049, "c": 9.048, "beta": 99}, "sites": [["Pt", "2e", 0.2777, 0.25, 0.506], ["Pt", "2e", 0.1587, 0.25, 0.1875], ["In", "2e", 0.9536, 0.25, 0.6393], ["Bi", "2e", 0.5582, 0.25, 0.3082], ["Bi", "2e", 0.7959, 0.25, 0.0151]], "relaxed_in": "r²SCAN", "starting_structure": "a calculated one from the Alexandria database"}, "values": {"filled_shells": {"Pt 5d": {"electrons_per_atom": 9.0, "centre_eV": -3.35, "lower_mark_eV": -4.9, "upper_mark_eV": -1.9}, "In 5s": {"electrons_per_atom": 1.3, "centre_eV": -5.57, "lower_mark_eV": -7.8, "upper_mark_eV": -1.2}, "In 5p": {"electrons_per_atom": 1.8, "centre_eV": -3.6, "lower_mark_eV": null, "upper_mark_eV": -0.6}, "Bi 6s": {"electrons_per_atom": 1.8, "centre_eV": -10.98, "lower_mark_eV": -12.3, "upper_mark_eV": -5.2}, "Bi 6p": {"electrons_per_atom": 3.1, "centre_eV": -3.06, "lower_mark_eV": -5.7, "upper_mark_eV": -0.5}}, "states_at_the_fermi_level_per_eV_per_atom": 0.36, "mean_states_per_eV_per_atom_in_ranges_from_the_fermi_level": {"−1.5 to 0 eV": 0.49, "−0.3 to 0 eV": 0.4, "0 to 0.3 eV": 0.38, "0 to 1.5 eV": 0.39}, "shares_at_the_fermi_level_percent": {"Bi 6p": 48, "Pt 5d": 23, "In 5p": 14, "In 5s": 5, "Bi 6s": 3, "the rest": 6}, "states_at_the_fermi_level_per_eV_per_atom_of_its_element": {"Pt 5d": 0.21, "In 5s": 0.092, "In 5p": 0.26, "Bi 6s": 0.029, "Bi 6p": 0.44}}, "ground_state": {"method": "r²SCAN", "program": "our DFT code", "energy_above_hull_meV_per_atom": 69, "magnetic_order": "none"}, "notes_on_the_results": {"notes": ["Part of In 5p lies far down, among the s bands, which pull its lower mark down to −8.4 eV, so that isn't given as a value.", "Within 1.5 eV of the Fermi level the density of states, per eV and atom and averaged over about 0.1 eV, is highest (0.57) at −0.70 eV. Within 1.5 eV of the Fermi level it is lowest (0.36) at +1.00 eV.", "The remaining notes are on the crystal's structure and ground state.", "The crystal's relaxation moved far from the starting structure."]}, "run_times": {"this_property": ["Our DFT code, r²SCAN single point with density of states (10 atoms, 180 k-points, 1,280-point k-mesh for the density of states): 1.8 min on 16 vCPUs (Intel Xeon)."]}}